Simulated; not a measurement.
{"formula": "Ba6RhPd2Au", "space_group": "R3", "property": "relaxed structure and formation energy", "method": {"name": "r²SCAN", "program": "dft", "known_error": "On alloys and other crystals with few anions or none in our tests, it missed measured formation enthalpies by 0.05 eV per atom and volumes by 1.5% on average. Its competing phases and elements may have used any of our builds. Put on one zero, their energies agreed within 0.13 meV per atom in nine of ten, but about one magnetic run in fifty ended in another state."}, "notes": ["A learned potential took the relaxation's first steps, and DFT finished it. No distortion of lower symmetry was looked for, except any that an order of spins or orbitals brings, so the crystal may be unstable against one.", "The values with spin–orbit coupling rest on a further run, with no atom moved and the spins started along c. All the others leave it out.", "The hull is built from a list of measured and predicted phases of these elements, in the same method. Most of those were relaxed by a learned potential and then loosely by DFT, which in a few left the potential's cell as it was.", "In our tests the cohesive energies of 22 transition metals missed by 0.4 eV per atom on average, and a compound carries its elements' errors in proportion.", "The states at the Fermi level are averaged over about 0.1 eV.", "A label such as Ba1 counts that element's sites, in the structure's order.", "The formation energy is relative to bcc Ba, fcc Rh, fcc Pd (ferromagnetic in r²SCAN, unlike the real metal; the moments lower that metal by about 10 meV per Pd atom) and fcc Au.", "Our list of phases has no other structure of this formula, so none was compared."], "caution": "Some of these results are doubtful; see the notes after them.", "structure": {"cell": {"a": 7.859, "c": 22.404}, "sites": [["Ba", "9b", 0.003, 0.3268, 0], ["Ba", "9b", 0.0081, 0.693, 0.8398], ["Rh", "3a", 0, 0, 0.9219], ["Pd", "3a", 0, 0, 0.2535], ["Pd", "3a", 0, 0, 0.7474], ["Au", "3a", 0, 0, 0.4233]], "relaxed_in": "r²SCAN", "before_relaxation": {"source": "a calculated one from the Alexandria database", "space_group": "R3", "cell": {"a": 7.948, "c": 22.532}, "sites": [["Ba", "9b", 0.0034, 0.3277, 0], ["Ba", "9b", 0.0092, 0.6917, 0.8391], ["Rh", "3a", 0, 0, 0.9215], ["Pd", "3a", 0, 0, 0.2529], ["Pd", "3a", 0, 0, 0.7473], ["Au", "3a", 0, 0, 0.4233]]}}, "values": {"formation_energy_eV_per_atom": -0.442, "energy_above_hull_meV_per_atom": 43, "cohesive_energy_eV_per_atom": 3.37, "band_gap_eV": 0.0, "states_at_fermi_level_per_eV_per_atom": 0.55, "unenhanced_sommerfeld_coefficient_mJ_per_K2_per_mol_of_atoms": 1.29, "density_g_per_cm3": 5.56, "volume_Å3_per_atom": 39.94, "magnetic_order": "ferromagnetic", "kind_of_order_is_decided_in_this_method": false, "net_moment_μB_per_formula_unit": 0.38, "formation_energy_with_spin_orbit_eV_per_atom": -0.434, "band_gap_with_spin_orbit_eV": 0.0, "dimensions_of_bonding": 3, "is_polar": true, "nearest_neighbours_Å": {"Ba–Rh": 3.06, "Ba–Pd": 3.18, "Ba–Au": 3.32}, "neighbours": {"Ba1": "1 Rh at 3.10 Å, 2 Pd at 3.18 and 3.22 Å and 1 Au at 3.32 Å", "Ba2": "1 Rh at 3.06 Å, 2 Pd at 3.20 and 3.22 Å and 1 Au at 3.33 Å", "Rh": "6 Ba (3 at 3.06 and 3 at 3.10 Å) [octahedron]", "Pd1": "6 Ba (3 at 3.18 and 3 at 3.22 Å) [octahedron, angles 85 to 92°]", "Pd2": "6 Ba (3 at 3.20 and 3 at 3.22 Å) [octahedron, angles 83 to 94°]", "Au": "6 Ba (3 at 3.32 and 3 at 3.33 Å)"}, "shortest_distances_of_other_pairs_Å": {"Pd–Au": 3.8, "Rh–Pd": 3.91}, "lowest_mixture_of_other_formulas": [{"formula": "BaPd", "space_group": "P6_3/mmc", "share_of_atoms": 0.4, "formation_energy_eV_per_atom": -0.589, "structure_is_from": "the Materials Project"}, {"formula": "Ba5RhAu2", "space_group": "Pbam", "share_of_atoms": 0.4, "formation_energy_eV_per_atom": -0.512, "structure_is_by_analogy": true}, {"formula": "Ba3Rh", "space_group": "C2/m", "share_of_atoms": 0.2, "formation_energy_eV_per_atom": -0.224, "structure_is_by_analogy": true}], "energy_above_that_mixture_meV_per_atom": 43}, "notes_on_the_results": {"notes": ["The magnetic order is undecided, since no order with opposed spins was tried. DFT often gives a metal weak moments that the real one lacks, so this one's may not be real.", "Its states at the Fermi level have no value with spin–orbit coupling, since the ground state and the further runs with it and without it don't all have the same net moment, which may or may not be the coupling's doing."]}, "run_times": {"relaxation_and_ground_state": ["The learned potential PET-MAD, first guess at the structure, which DFT may not use (10 atoms): 11 s on 4 vCPUs (AMD EPYC).", "r²SCAN single point, 2 runs (10 atoms): 22 s (25 k-points, spin-polarised) and 23 s (98 k-points, light settings) on 4 vCPUs (AMD EPYC).", "r²SCAN single point, 2 runs (10 atoms, 98 k-points, spin-polarised, light settings): 10 to 15 s each on 16 vCPUs (AMD EPYC).", "r²SCAN relaxation, 3 runs (10 atoms): from 21 s (245 k-points, 4 steps) to 45 s (245 k-points, spin-polarised, 2 steps) on 16 vCPUs (AMD EPYC), summing to 1.8 min.", "r²SCAN single point with band energies (10 atoms, 245 k-points, bands at 112 k-points, spin-polarised): 62 s on 16 vCPUs (AMD EPYC).", "r²SCAN single point with density of states (10 atoms, 4×4×4 k-mesh, 8×8×8 k-mesh for the density of states, spin-polarised): 33 s on 16 vCPUs (AMD EPYC).", "r²SCAN+SOC single point with density of states (10 atoms, 4×4×4 k-mesh, 8×8×8 k-mesh for the density of states): 1.9 min on 16 vCPUs (AMD EPYC).", "Together these used 94 vCPU-minutes."]}}